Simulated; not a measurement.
{"film": "amorphous In–Ga–Zn oxide (In:Ga:Zn = 1:1:4)", "defect": "one added O", "series": "Added O atoms in amorphous In–Ga–Zn oxide (In:Ga:Zn = 1:1:4), from site to site", "method": "Plane-wave PAW DFT in our DFT code, at the one k-point (¼, ¼, ¼) and at the film's own fixed lattice. r²SCAN found the structures, with the middle of a smooth cutoff at 330 eV in the searches and then at 540 eV. HSE06, DD-PBE0 and HISS are single points at those structures, at 510 eV. DD-PBE0 has 1/ε∞ = 0.272 of exact exchange, by the film's calculated ε∞, and HISS is a double range-separated hybrid. An even number of electrons was relaxed without spin, and then tested for a lower magnetic state in r²SCAN, but in the hybrids only at a peroxide's saddles with a narrow gap. \"HSE06, relaxed\" is no single point, but has each structure converged again in HSE06. At each charge DFT relaxed starting structures about the site. Where a first round of those gave a form of the wanted sort, with an even number of electrons, a learned potential proposed more. The lowest form of that sort was taken, which needn't be the lowest in the cell. Where hops were searched, it then settled, step by step, into any lower minimum that it reaches with its charge kept, either over less than 0.2 eV or, if that minimum is no hop away, by a way no higher than its lowest hop. The film wasn't annealed about it. At −2 the added O is an oxide ion like the rest, and is taken to be the one that is left over when all O are matched to the perfect film's sites by the least movement. At 0 two O are bonded, as a peroxide. The first starts lay within about 3.5 Å of the chosen O, and were followed wherever they relaxed to. The charge −1, which has one hole within 4.2 Å of the added O, was searched from their forms. A single hole counts as trapped if two atoms have at least 0.45 of its spin in r²SCAN, by Hirshfeld's moments. r²SCAN tends to spread a hole, and to distort the film too little about it. It may find none where a hybrid would, and the hybrids' single points may bind one too weakly. That, or a missed form, would make the correlation energy U too low. So a hole was also relaxed in HSE06 directly, with the metals pushed back from one O near the defect, and the spin set there. It began from r²SCAN's lowest minimum, or from the form with no hole, and r²SCAN's starts may include its result. In \"HSE06, relaxed\", levels and comparisons between sites take the lower of the two forms, unless that hole went over 4.2 Å away. Where it's over 0.1 eV the lower, those comparisons leave out the other methods' values that involve this charge, as a film's means always do. They leave out those values in every method where HSE06's hole didn't stay at the defect, and r²SCAN's lies over 0.2 eV above one that spread or went elsewhere. A formation energy has the Fermi level at the same method's conduction edge, counts O from ½O₂ at rest, and has Kumagai and Oba's correction for a charge's images. A level (q/q′) is the Fermi level at which those charges' lowest forms tie. Unless they say otherwise, levels are counted from the same method's conduction edge in the perfect cell, with its atoms at rest, so a positive one is in the band. The valence edge is that cell's highest filled level, and a level under it means that the holes would rather be in the band. Two charges' forms may lie at different places, and what is calculated from both then includes the energy of that move. The edges are from a 2×2×2 mesh through Γ. Electrons that spread over more than a quarter of the atoms are the band's, and give no value. Atoms' charges and spins, lengths and harmonic wavenumbers are r²SCAN's, the last with all but the defect's own atoms held. A free energy adds the ideal gases, those atoms' modes and an O₂'s spin states, less the chosen O's three modes for each O of the film that those atoms include or replace, and no other change in the film's vibrations or edges. To see whether the glass itself had relaxed, each of r²SCAN's forms was undone and relaxed, which can miss a gain. A form one hop away wasn't, and may include one. It's the end of a hop that was recorded, and others may end lower. In, Ga and Zn count as bonded to O, F or N within 2.65, 2.35 and 2.5 Å, and to Cl within 0.35 more. Two anions are bonded within 2.1 Å, or 2.3 with Cl. A metal's count of O leaves out an added O₂. Its bond to O is broken or made if it passes that length by 0.15 Å on both sides. Coordinates are in Å from the middle of the defect's anions, or from the O that has most of a lone hole, as are a form's distances to the chosen site and to other forms. The film's change leaves out any atom that is added or taken out, with its bonds.", "film's_making": "The film is modelled by 6 cubic, periodic and stoichiometric cells of 156 atoms, with no surface and no hydrogen of their own. A learned potential cooled each from a melt, at 10 K/ps from 1,900 to 700 K, at no pressure. 2 more of this film's cells were dropped for beginning to crystallise. r²SCAN relaxed the cells to zero pressure, though a cube keeps a shear stress of about 1 GPa, and aged them: it put a vacancy (neutral, and +2) or a proton at each O, or a hydride beside each metal atom, relaxed, undid that and relaxed again, and kept any form that was over 0.04 eV lower with no O–O or metal–metal bond. A wider search can still find lower ones. A sputtered or ALD film isn't made so, and its structure may differ.", "known_errors": "At 30 sites of ten such defects in three compositions, r²SCAN's search was repeated with up to twice the starts and other random shakes. Of their 55 forms, 51 kept their energy within 0.05 eV. The other four differed by 0.3 to 0.5 eV (20 to 35% of r²SCAN's mean gap), two each way, so a search can miss a lower form. In cells four times as large, relaxed again in r²SCAN at the lower cutoff and with no new search, 55 formation energies moved by 0.13 eV, and 39 levels by 0.12 (root mean squares; both about 9% of that gap). Those of charged added O, of two holes and of two trapped electrons moved by up to 0.5. At the same structures, 16 r²SCAN levels differed in VASP by 0.04 eV, and 47 formation energies by 0.08 (root mean squares; 3 and 6% of that gap). From each method's conduction edge, 27 two-electron levels of added O, and of N, F or Cl in an O's place, lay on average 0.60 eV higher in r²SCAN than in the RPA with G₀W₀'s edge, and 0.42 higher in HSE06 (20 and 14% of G₀W₀'s gap). DD-PBE0's and HISS's differed from the RPA's by 2 and 4% of it (root mean squares).", "lab_check": "No energy or level of this defect in an amorphous film was compared with a measurement, so those and their trends with composition are unchecked. We found no sound measured energy of a peroxide of In, Ga or Zn. In crystals, the enthalpies of making Li₂O₂, SrO₂ and BaO₂ from their metals' oxides and O₂ were compared with measured ones, at 298 K and with r²SCAN's harmonic modes. HSE06's were too high by 0.29 eV for each added O (a root mean square; 49% of their size), which misses our bar of 0.2 eV, DD-PBE0's by 49%, HISS's by 41% and r²SCAN's by 27%. HSE06's changes between metals were off by 17% of the measured changes, within our bar of 50%. HSE06's gap of amorphous InGaZnO₄ is 21% under measured ones, and DD-PBE0's and HISS's are 8 to 9% over.", "cell": {"atoms": "In12 Ga12 Zn48 O84", "side_Å": 12.55, "film's_density_g/cm³": 5.7}, "site": "cell 5, site 98, an O that was chosen at random, apart from its cell's others", "cell's_gap_eV": {"r²SCAN": 1.16, "HSE06": 2.33, "DD-PBE0": 3.24, "HISS": 3.21, "HSE06, relaxed": 2.36}, "calculated_static_permittivity_in_the_correction": 12.2, "charges": [{"charge": "0", "starting_structures": "57", "it_is": "a peroxide ion", "bonds": ["O–O at 1.502 Å"], "its_anions": [{"atom": "O", "its_metals_(and_how_many_O_each_has)": "Zn at 1.94 Å (4 O), Zn at 1.94 Å (4 O), In at 2.54 Å (6 O)", "Bader_charge_e": -0.75}, {"atom": "O", "its_metals_(and_how_many_O_each_has)": "In at 2.12 Å (6 O), Zn at 2.21 Å (5 O)", "Bader_charge_e": -0.67}], "from_the_chosen_site_Å": 2.75, "film's_change": {"furthest_move": "Zn by 0.74 Å", "move_over_0.5_Å": "1 Zn and 1 O", "bonds_broken": "1 Zn–O", "bonds_made": "1 Zn–O"}, "atoms_within_3.5_Å_xyz": "O 0.08 -0.41 -0.62; O -0.08 0.41 0.62; In -0.48 2.07 -0.62; Zn 1.72 -1.43 -0.49; Zn -1.14 -1.85 -1.11; Zn 1.56 0.27 2.11; O 2.72 -0.33 0.72; O 2.01 1.62 -1.62; O -2.68 1.53 -0.65; Zn -3.18 -0.06 0.47; O -2.87 -1.82 -0.38; O -0.73 2.09 -2.70", "its_own_atoms'_wavenumbers_cm⁻¹": [847, 495, 436, 329, 246, 192], "formation_energy_eV": {"r²SCAN": 0.65, "HSE06, relaxed": 0.81}, "to_add_for_a_free_energy_eV": {"against": "0.2 bar of O₂"}}, {"charge": "−1", "starting_structures": "8, of which 7 spread the hole over many atoms", "its_anions": [{"atom": "O", "its_metals_(and_how_many_O_each_has)": "Zn at 2.01 Å (5 O), In at 2.11 Å (7 O), In at 2.61 Å (6 O)", "Bader_charge_e": -0.89, "spin": 0.66}], "atoms_with_at_least_0.1_of_the_hole's_spin": [{"atom": "O", "its_metals_(and_how_many_O_each_has)": "Zn at 2.01 Å (5 O), In at 2.11 Å (7 O), In at 2.61 Å (6 O)", "Bader_charge_e": -0.89, "spin": 0.66, "is_the_defect's_own_atom": true}, {"atom": "O", "Bader_charge_e": -1.18, "spin": 0.2, "from_the_first_Å": 2.36, "is_the_defect's_own_atom": false}], "from_the_chosen_site_Å": 2.82, "film's_change": {"furthest_move": "Zn by 0.27 Å"}, "atoms_within_3.5_Å_xyz": "O 0.00 0.00 0.00; Zn 1.63 -0.40 1.10; In -0.41 1.22 -1.67; O 0.11 -1.02 -2.13; O 0.37 0.47 2.42; In -1.47 1.30 1.71; O -1.33 2.44 0.01; O 2.71 -1.10 -0.35; Zn 1.54 -2.13 -1.45; O -2.98 -0.34 1.26; O -2.66 0.75 -1.73; Zn -3.18 -0.84 -0.64; O 2.00 0.99 -2.59", "formation_energy_eV": {"r²SCAN": 0.21, "HSE06": 0.37, "DD-PBE0": -0.04, "HISS": -0.12, "HSE06, relaxed": 0.34}, "of_which_the_images'_correction_in_r²SCAN_eV": 0.13, "the_hole_as_it_relaxed_in_HSE06_directly,_with_that_method's_lengths_and_spins": {"its_anions": [{"atom": "O", "its_metals_(and_how_many_O_each_has)": "Zn at 2.00 Å (4 O), Zn at 2.06 Å (4 O), Zn at 2.13 Å (5 O), In at 2.20 Å (6 O)"}], "atoms_with_at_least_0.1_of_the_hole's_spin": [{"atom": "O", "its_metals_(and_how_many_O_each_has)": "Zn at 1.96 Å (5 O), Zn at 1.97 Å (4 O), Zn at 1.99 Å (5 O), Zn at 2.45 Å (5 O)", "spin": 0.56, "is_the_defect's_own_atom": false}, {"atom": "O", "its_metals_(and_how_many_O_each_has)": "Zn at 1.99 Å (5 O), In at 2.16 Å (5 O), Zn at 2.16 Å (5 O), In at 2.24 Å (5 O)", "spin": 0.33, "from_the_first_Å": 2.31, "is_the_defect's_own_atom": false}], "from_the_chosen_site_Å": 2.89, "from_the_other_charges'_forms_Å": {"0": 2.9, "−2": 0.1}, "film's_change": {"furthest_move": "Zn by 1.33 Å", "move_over_0.5_Å": "2 Zn and 1 O", "bonds_broken": "1 In–O and 3 Zn–O"}, "formation_energy_eV": {"HSE06, relaxed": 0.43}}}, {"charge": "−2", "starting_structures": "39", "it_is": "an oxide ion", "its_anions": [{"atom": "O", "its_metals_(and_how_many_O_each_has)": "Zn at 1.97 Å (4 O), Zn at 2.03 Å (4 O), In at 2.20 Å (6 O), Zn at 2.29 Å (5 O)", "Bader_charge_e": -1.27}], "from_the_chosen_site_Å": 2.94, "film's_change": {"furthest_move": "Zn by 1.31 Å", "move_over_0.5_Å": "2 Zn and 2 O", "bonds_broken": "1 In–O and 3 Zn–O", "bonds_made": "1 Zn–O"}, "its_own_atoms'_wavenumbers_cm⁻¹": [510, 370, 284], "of_which_the_images'_correction_in_r²SCAN_eV": 0.43, "to_add_for_a_free_energy_eV": {"against": "0.2 bar of O₂", "100 °C": 0.37}}], "between_the_charges'_forms_in_r²SCAN_Å": {"0 and −1": 1.3, "0 and −2": 3.0, "−1 and −2": 2.4}, "levels_from_the_conduction_edge_eV": {"(0/−1)": {"r²SCAN": -0.43, "HSE06": -0.47, "DD-PBE0": -0.88, "HISS": -0.96, "HSE06, relaxed": -0.48}}, "those_levels_over_the_valence_edge_eV": {"(0/−1)": {"r²SCAN": 0.73, "DD-PBE0": 2.37, "HISS": 2.26}}, "correlation_energy_U,_the_second_electron's_level_less_the_first's_eV": {"r²SCAN": -0.69, "HSE06": -1.03, "DD-PBE0": -0.98, "HISS": -0.84, "HSE06, relaxed": -1.04}, "stablest_of_these_charges_at_the_conduction_edge,_before_any_hop": {"r²SCAN": "−2", "HSE06": "−2", "DD-PBE0": "−2", "HISS": "−2", "HSE06, relaxed": "−2"}, "those_methods_agree_on_it": true, "notes": ["At charge −1, r²SCAN's search also reached a form that is 0.26 eV lower, but isn't counted, as it spreads its hole over many atoms."], "note_on_the_runs": "A run of rough relaxations has up to four, with the time of all and the steps of the longest.", "run_times": ["rough r²SCAN relaxations of a search, in our DFT code, 38 runs (156 to 157 atoms): 63 to 1,800 s each on 4 vCPUs (AMD EPYC, Intel Xeon).", "relaxations with a learned potential, and not DFT, 2 runs (157 atoms): 4 to 6 s each on one shared H100.", "r²SCAN relaxation and single point, in our DFT code, 4 runs (156 to 157 atoms): 126 to 554 s each on 8 vCPUs (AMD EPYC, Intel Xeon).", "single points in HSE06, DD-PBE0, HISS, with the search for lower states, in our DFT code, 3 runs (157 atoms): 40 to 85 s each on one H100.", "HSE06 relaxation and single point, in our DFT code, 4 runs (157 atoms): 23 to 72 s each on one H100.", "r²SCAN force constants by finite differences, in our DFT code, 3 runs (156 to 157 atoms): 230 to 723 s each on 8 vCPUs (AMD EPYC, Intel Xeon).", "the molecule O₂ in each method, in our DFT code (2 atoms): 50 s on one H200.", "rough r²SCAN relaxations of a search, in our DFT code (156 atoms): 44 s on 8 vCPUs (AMD EPYC).", "r²SCAN relaxation and single point, in our DFT code (156 atoms): 14 s on one H200.", "single points in HSE06, DD-PBE0, HISS, with the search for lower states, in our DFT code (156 atoms): 47 s on one H200.", "HSE06 relaxation and single point, in our DFT code (156 atoms): 18 s on one H200.", "single points in r²SCAN, HSE06, DD-PBE0, HISS, with the search for lower states, in our DFT code (156 atoms): 105 s on one H200.", "single points in HSE06, with the search for lower states, in our DFT code (156 atoms): 33 s on one H200."]}